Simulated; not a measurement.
{"formula": "BaSr8Ca3", "space_group": "P-31m", "property": "plasma frequency and Fermi velocity", "method": {"name": "r²SCAN", "program": "The DFT code and BoltzTraP2 26.3.1", "known_error": "In our tests on 28 metals, its plasma frequencies missed the measured ones by 13% in the median and were mostly too high, most of all in the magnets Fe and FeSn, at 1.7 and 2.6 times the measured."}, "notes": ["BoltzTraP2 interpolated the bands from 315 irreducible k-points. The sums over the Fermi surface are at 300 K, without spin–orbit coupling. The plasma frequency is Drude's, unscreened. All electrons are taken to have one mean free path λ, which isn't calculated. Correlations that make electrons heavier are left out.", "These are the figures of the magnetic order that is given, and can change much with that order."], "caution": "The crystal's structure or ground state is in some doubt; see the notes after the results.", "structure": {"cell": {"a": 7.359, "c": 13.856}, "sites": [["Ba", "1a", 0, 0, 0], ["Sr", "2c", "1/3", "2/3", 0], ["Sr", "6k", 0.3356, 0, 0.2608], ["Ca", "1b", 0, 0, 0.5], ["Ca", "2d", "1/3", "2/3", 0.5]], "relaxed_in": "r²SCAN", "starting_structure": "a calculated one from the Alexandria database"}, "values": {"plasma_frequency_eV": 1.76, "rms_fermi_velocity_1e5_m_per_s": 2.64, "resistivity_times_mean_free_path_1e-16_ohm_m2": 50.2, "lowest_plasma_frequency_eV": 1.75, "highest_plasma_frequency_eV": 1.76, "resistivity_times_mean_free_path_along_best_axis_1e-16_ohm_m2": 47.7, "resistivity_times_mean_free_path_along_worst_axis_1e-16_ohm_m2": 56.0}, "ground_state": {"method": "r²SCAN", "program": "dft", "energy_above_hull_meV_per_atom": 21, "magnetic_order": "ferromagnetic"}, "notes_on_the_results": {"notes": ["The plasma frequency is 1.75 eV in the ab plane and 1.76 along c, with a root mean square of 1.76.", "The resistivity times λ is 47.7 × 10⁻¹⁶ Ω m² in the ab plane and 56.0 along c, with a harmonic mean of 50.2.", "The mean plasma frequency is 1.44 eV for the majority spin and 1.01 eV for the minority spin, which add in squares. In these sums the two spins have 0.28 and 0.63 states per eV and atom, with root-mean-square velocities of 3.90 and 1.82 × 10⁵ m/s. With one relaxation time, the current's spin polarisation is 35%, in favour of the majority spin.", "The remaining notes are on the crystal's structure and ground state.", "DFT often gives a metal weak moments that the real one lacks, so this one's may not be real."]}, "run_times": {"this_property": ["r²SCAN single point with band energies, 7 runs (12 atoms, 196 k-points, spin-polarised): from 50 s (bands at 24 k-points) to 1.8 min (bands at 320 k-points) on 16 vCPUs (AMD EPYC), summing to 10 min.", "BoltzTraP2, band interpolation and Boltzmann transport, 4 runs (12 atoms): from 5 s (28 bands, 24 irreducible k-points) to 6 s (28 bands, 315 irreducible k-points) on 4 vCPUs (AMD EPYC), summing to 21 s.", "Together these used 2.7 vCPU-hours."]}}